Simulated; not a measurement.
{"formula": "CuSe", "space_group": "P6_3/mmc", "property": "relaxed structure and ground state", "method": {"name": "SCAN", "program": "VASP 6.6.1", "in_general": "The crystal is relaxed with density functional theory in VASP, a plane-wave PAW code, using SCAN, a meta-GGA functional, with spin. DFT starts from a learned potential's guess (PET-MAD or PET-OMat) where that lies near the starting structure, and from the starting structure too where the guess goes far. A few collinear magnetic orders are tried wherever a moment survives, and the relaxation keeps the starting symmetry unless such an order lowers it. All this is at 0 K, for perfectly ordered crystals, without zero-point energy, spin–orbit coupling, a Hubbard U or long-range dispersion forces. VASP gives the energies, forces and stresses, and our own optimiser moves the atoms and the cell, with the stress corrected for the finite cutoff."}, "values": {"volume_Å3_per_atom": 19.7, "density_g_per_cm3": 6.01, "formation_energy_eV_per_atom": -0.149, "band_gap_eV": 0.0, "magnetic_order": "none"}, "structure": {"cell": {"a": 3.971, "c": 17.312}, "sites": [["Cu", "2c", "1/3", "2/3", 0.25], ["Cu", "4f", "1/3", "2/3", 0.6079], ["Se", "2d", "1/3", "2/3", 0.75], ["Se", "4e", 0, 0, 0.0693]], "relaxed_in": "SCAN", "starting_structure": "a calculated one from the Materials Project", "before_relaxation": {"space_group": "P6_3/mmc", "cell": {"a": 4.021, "c": 17.485}, "sites": [["Cu", "2c", "1/3", "2/3", 0.25], ["Cu", "4f", "1/3", "2/3", 0.6077], ["Se", "2d", "1/3", "2/3", 0.75], ["Se", "4e", 0, 0, 0.0695]]}}, "notes_on_the_results": {"notes": ["Relaxed CuSe: space group P6_3/mmc, 12 atoms in the primitive cell, 19.70 Å³ per atom, 6.01 g/cm³", "Neighbours: Cu1 has 3 Se at 2.29 Å [CuSe₃ trigonal plane]. Cu2 has 4 Se (3 at 2.39 and 1 at 2.46 Å) [CuSe₄ tetrahedron, angles 106 to 113°]. Se1 has 5 Cu (3 at 2.29 and 2 at 2.46 Å). Se2 has 3 Cu at 2.39 Å and 1 Se at 2.40 Å. The shortest Cu–Cu distance is 3.36 Å.", "Formation energy: −0.149 eV per atom, from fcc Cu (space group Fm-3m) and trigonal Se (space group P3_121).", "Magnetism: no moments. No lower state came from starting with parallel spins.", "Band gap (SCAN): none, so it is a metal. Its electrons could fill whole bands, but these overlap the next by at least 1.61 eV. The density of states at the Fermi level, averaged over about 0.1 eV, is 0.29 per eV per atom."]}, "run_times": {"this_calculation": ["VASP, SCAN single point, 3 runs (12 atoms, light settings): from 4.5 min (50 k-points, spin-polarised) to 12 min (128 k-points, spin-polarised) on 4 vCPUs (AMD EPYC), summing to 22 min.", "VASP, SCAN single point (12 atoms, 300 k-points): 1.8 min on 16 vCPUs (AMD EPYC).", "The learned potential PET-OMat, finite-difference Hessian to precondition DFT's relaxation (12 atoms): 9 s on 4 vCPUs (Intel Xeon).", "VASP, SCAN relaxation (12 atoms, 128 k-points, 3 steps): 7.0 min on 16 vCPUs (AMD EPYC).", "VASP, SCAN single point with band energies (12 atoms, 300 k-points, bands at 66 k-points): 6.8 min on 16 vCPUs (AMD EPYC).", "Together these used 5.6 vCPU-hours."]}}